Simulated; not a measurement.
{"formula": "MgZr2Au3", "space_group": "P4/mmm", "property": "magnetic ground state among collinear orders", "method": {"name": "r²SCAN", "program": "dft", "known_error": "On metals with no moment on V to Ni or in an f shell in our tests, it told rightly whether a magnet has a net moment or is an antiferromagnet in 4 of 7, gave moments to 7 of 18 that have no magnetic order, and made weak magnets' moments several times too large. Its competing phases and elements may have used any of our builds. Put on one zero, their energies agreed within 0.13 meV per atom in nine of ten, but about one magnetic run in fifty ended in another state."}, "notes": ["The moments are spins alone, and a site's is that within a sphere whose radius is about 0.4 of its atom's shortest bond.", "The values with spin–orbit coupling rest on a further run, with no atom moved and the spins started along c. All the others leave it out."], "caution": "Some of these results are doubtful; see the notes after them.", "structure": {"cell": {"a": 3.175, "c": 11.313}, "sites": [["Mg", "1a", 0, 0, 0], ["Zr", "2g", 0, 0, 0.3251], ["Au", "1d", 0.5, 0.5, 0.5], ["Au", "2h", 0.5, 0.5, 0.1539]], "relaxed_in": "r²SCAN", "starting_structure": "a calculated one from the Alexandria database"}, "values": {"magnetic_order": "antiferromagnetic", "kind_of_order_is_decided_in_this_method": true, "net_moment_μB_per_formula_unit": 0.0, "site_moments_μB": {"Zr": [0.45, -0.45]}, "with_spin_orbit": {"sizes_of_spin_moments_μB": {"Zr": 0.46}}, "without_it_on_the_same_k_points": {"sizes_of_spin_moments_μB": {"Zr": 0.48}}, "list_of_orders": [{"order": "the ground state's order (spins opposed in none of the Zr–Zr pairs at 3.17 Å, all at 3.98 Å and none at 7.39 Å)", "energy_meV_per_magnetic_atom": -6.3}, {"order": "spins opposed in none of the Zr–Zr pairs at 3.17 Å, all at 3.98 Å and all at 7.39 Å", "energy_meV_per_magnetic_atom": -5.6}, {"order": "parallel spins", "energy_meV_per_magnetic_atom": 0}, {"order": "spins opposed in 1/4 of the Zr–Zr pairs at 3.17 Å, none at 3.98 Å and none at 7.39 Å", "energy_meV_per_magnetic_atom": 7.0}]}, "ground_state": {"method": "r²SCAN", "program": "dft", "energy_above_hull_meV_per_atom": 59}, "notes_on_the_results": {"notes": ["By their coarse meshes of k-points, the list's energies can be several meV off.", "Spins are parallel out to 3.17 Å, and opposed in all of the Zr–Zr pairs at 3.96 Å and in none at 4.49 Å. The spins form (001) layers 4.0 to 7.4 Å apart, two up and two down. DFT often gives a metal weak moments that the real one lacks, so this one's may not be real.", "This is the lowest state found from 14 collinear starts. The list's distances and energies, per Zr, are from rougher runs with fewer k-points, on the structure relaxed from parallel spins. With the two compared states relaxed and with the full k-points, this state lies 9.9 meV per Zr below parallel spins. The list leaves out the state without moments, which lies at +16.1."]}}